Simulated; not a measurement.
{"formula": "K5AgO2S", "space_group": "P4/mmm", "property": "point defect", "of": {"defect": "Sr on Ag's site"}, "method": {"name": "r²SCAN+rVV10 supercell at one k-point, searched from several starting structures in PBEsol, corrected for its size, and set against HSE06's band edges", "program": "VASP 6.6.1, with our DFT code for the band edges and the permittivity, and pydefect 0.10.1 for the correction"}, "notes": ["Charges from +1 to −1 were calculated, in a supercell of 54 atoms whose images lie 11.6 Å apart. There, at one mean-value k-point, away from Γ, VASP relaxed nine defect structures with PBEsol, and then, with r²SCAN+rVV10, the best at each charge that the defect held. A relaxation stops, often at its first step in the second functional, once it is predicted to gain under 4 meV more in the first or 8 meV in the second, and that gain is counted. One that runs out of steps may have up to 50 meV left. The size correction (after Kumagai and Oba) uses a static permittivity of 7.2 to 8.4 by axis.", "O₂ is taken as no richer than at 1000 K and 1 bar, and all else is at 0 K.", "The remaining notes are on the crystal's structure and ground state.", "r²SCAN+rVV10 puts Cu's and Ag's filled d levels too high, so such a compound's gap is typically 0.6 to 1.1 eV too narrow, and can close."], "caution": "Some of these results are doubtful; see the notes after them.", "structure": {"cell": {"a": 5.166, "c": 9.114}, "sites": [["K", "1a", 0, 0, 0], ["K", "4i", 0, 0.5, 0.2394], ["Ag", "1b", 0, 0, 0.5], ["O", "2g", 0, 0, 0.2803], ["S", "1c", 0.5, 0.5, 0]], "relaxed_in": "r²SCAN+rVV10", "starting_structure": "a calculated one from the Open Quantum Materials Database"}, "values": {"host_band_gap_eV": 2.93, "stable_charges": [1, 0], "transition_levels": [{"charges": "+1/0", "above_valence_band_eV": 1.91, "below_conduction_band_eV": 1.03}], "formation_energy_with_fermi_level_at_valence_band_top_eV": {"+1": 0.09, "0": 2.0, "-1": 4.97}, "formation_energy_with_fermi_level_in_mid_gap_eV": 1.56, "growth_for_these_energies": {"favours_the_defect": "most", "chemical_potentials_from_elements_at_0_K_eV": {"Sr": -3.37, "Ag": 0.0}, "in_equilibrium_with": ["the phases into which the crystal would decompose, in its place", "elemental Ag", "solid K₂S from the Materials Project", "solid K₂SO₄ from the Materials Project", "solid SrO from the Materials Project"]}, "unpaired_electrons": {"+1": 0, "0": 1}, "capture_of_a_carrier": {"charge_before": 0, "captures": "hole", "zero_phonon_line_eV": 1.91, "relaxation_energy_eV": 0.47, "mean_phonon_energy_meV": 36, "huang_rhys_factor": 13.0, "classical_barrier_to_nonradiative_capture_eV": 1.12, "emission_peak_if_radiative_eV": 1.44, "emission_width_at_300_K_eV": 0.39}}, "ground_state": {"method": "r²SCAN+rVV10", "program": "our DFT code", "energy_above_hull_meV_per_atom": 33, "magnetic_order": "none"}, "notes_on_the_results": {"notes": ["Aligned by the mean electrostatic potential, HSE06's valence-band top lies 0.70 eV below r²SCAN+rVV10's, and its conduction-band bottom 0.47 eV above r²SCAN+rVV10's, whose gap is 1.76 eV with the supercell's settings. Unless it is said below, a deep level stays put while those edges move, so its depth changes by that edge's shift.", "No negative state was found to be stable in the gap (though the crossing (0/−1) lies only 0.04 eV inside the conduction band).", "At a charge of +1, it has 2 O at 2.25 Å, where Ag had 2 O at 2.00 Å, and lies 1.5 Å off the site, and 2 K atoms have moved 0.8 Å away from the defect's site. At a charge of 0, with one unpaired electron and 33% of the atoms' spin on one Sr, one Ag and two O, it has 2 O at 2.27 Å, where Ag had 2 O at 2.00 Å, and lies 1.3 Å off the site, and 2 K atoms have moved 0.7 Å away from the defect's site.", "At a charge of −1 it or the atoms near it can rearrange, but the best such structure that was found misses being stable by 0.04 eV where it comes nearest: it has 2 O at 2.24 Å, where Ag had 2 O at 2.00 Å.", "These energies put the crystal 33 meV per atom above its competing phases of other formulas, so it is taken as level with them, which narrows the chemical potentials' range or fixes them.", "At a charge of 0 the defect can capture a hole from the valence-band top, which frees 1.91 eV. The atoms then move, by 3.1 amu^½ Å in mass-weighted distance, and give 0.47 eV to phonons, so the emission peaks at 1.44 eV. Of that relaxation, 0.32 eV is the correction for the cell's size, mostly for the ions' polarisation beyond it. The motion and its forces are only those within the cell. By the forces that set off that motion, the phonons' mean energy is 36 meV, and so the Huang–Rhys factor is 13. That makes the band 0.30 eV wide at half its height in the cold, and 0.39 eV at 300 K. The two states' parabolas cross 1.1 eV up, which is the classical barrier to capture without light. Any error in HSE06's gap passes into these energies. Stiff modes rule the phonons' mean energy, so the Huang–Rhys factor is a lower bound. The hole is taken from its band's edge, though by this method it first traps itself in this crystal, by 0.43 eV, which would lower the zero-phonon line by as much. In our tests in GaN, this method's emission peaks were 0.15 to 0.9 eV too low.", "At a charge of −1 the extra electrons spread widely from each of the search's usual starting structures that settled in PBEsol, whose conduction band lies too low. So two distorted starting structures were relaxed again at a k-point where that band lies 0.15 eV higher. The lowest structure that kept those electrons localised was relaxed in r²SCAN+rVV10 at the usual k-point, and kept them there too.", "Only the nearest neighbours are listed, so longer bonds may be left out. HSE06 often makes so wide a gap too narrow, by a few tenths of an eV or, in the widest, by over 2 eV, so levels may lie further from one edge or both than is given, and one just inside the true gap may be missed. The edges' error also passes into the formation energies of charged states, and of those with a shallow or localised carrier."], "on_the_method": {"known_error": "Twenty donors' levels were 0.15 eV from measured ones on average, but the seven deeper than 0.1 eV were 0.4 off and the worst 1.4; formation energies were 0.5 eV off for Schottky and Frenkel pairs, nearly all in halides, and a like calculation of neutral oxygen vacancies was 0.8 eV off."}}, "run_times": {"this_property": ["Our DFT code, r²SCAN single point, 2 runs (9 atoms): 5 s (75 k-points) and 7 s (150 k-points) on 4 vCPUs.", "Our DFT code, r²SCAN single point with band energies, 3 runs (9 atoms): from 5 s (75 k-points, bands at 22 k-points) to 15 s (75 k-points, bands at 45 k-points) on 4 vCPUs (Intel Xeon), summing to 34 s.", "Our DFT code, HSE06 single point with band energies (9 atoms, 75 k-points, bands at 3 k-points): 51 s on 16 vCPUs (Intel Xeon).", "Our DFT code, r²SCAN DFPT Γ-point phonons, permittivity and Born charges with their ground state (9 atoms, 64 k-points, further k-points of its own for the field's response): 59 s on 4 vCPUs (Intel Xeon Platinum 8488C).", "pydefect, finite-size charge corrections, 12 runs: 2 to 4 s each on 4 vCPUs (AMD EPYC), summing to 33 s.", "Its runs, timed or not, include those on the perfect crystal, and any on an element, but not those behind its hull of competing phases."]}}